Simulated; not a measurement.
{"formula": "MgCo6As2P2", "space_group": "Amm2", "property": "plasma frequency and Fermi velocity", "method": {"name": "r²SCAN", "program": "The DFT code and BoltzTraP2 26.3.1", "known_error": "In our tests on 28 metals, its plasma frequencies missed the measured ones by 13% in the median and were mostly too high, most of all in the magnets Fe and FeSn, at 1.7 and 2.6 times the measured."}, "notes": ["BoltzTraP2 interpolated the bands from 924 irreducible k-points. The sums over the Fermi surface are at 300 K, without spin–orbit coupling. The plasma frequency is Drude's, unscreened. All electrons are taken to have one mean free path λ, which isn't calculated. Correlations that make electrons heavier are left out.", "These are the figures of the magnetic order that is given, and can change much with that order.", "The remaining notes are on the crystal's structure and ground state.", "r²SCAN puts the magnetic metals Cr, Fe and Co too low in energy beside many of their compounds, so one that has been made can seem unstable, most of all where that element is among its competing phases.", "r²SCAN can give a metal moments that are too large, or that the real one lacks, and can choose the wrong order."], "caution": "The crystal's structure or ground state is in some doubt; see the notes after the results.", "values": {"plasma_frequency_eV": 1.44, "rms_fermi_velocity_1e5_m_per_s": 1.69, "resistivity_times_mean_free_path_1e-16_ohm_m2": 44.7, "lowest_plasma_frequency_eV": 0.83, "highest_plasma_frequency_eV": 2.12, "resistivity_times_mean_free_path_along_best_axis_1e-16_ohm_m2": 22.6, "resistivity_times_mean_free_path_along_worst_axis_1e-16_ohm_m2": 107}, "structure": {"cell": {"a": 3.417, "b": 6.6, "c": 11.649}, "sites": [["Mg", "2a", 0, 0, 0], ["Co", "2a", 0, 0, 0.4563], ["Co", "2b", 0.5, 0, 0.7764], ["Co", "4d", 0, 0.1948, 0.2466], ["Co", "4e", 0.5, 0.2016, 0.5907], ["As", "4e", 0.5, 0.2282, 0.3952], ["P", "2a", 0, 0, 0.6512], ["P", "2b", 0.5, 0, 0.1738]], "relaxed_in": "r²SCAN", "starting_structure": "a calculated one from the Open Quantum Materials Database"}, "ground_state": {"method": "r²SCAN", "program": "dft", "energy_above_hull_meV_per_atom": 48, "magnetic_order": "antiferromagnetic", "kind_of_order_is_decided_in_this_method": false}, "notes_on_the_results": {"notes": ["The plasma frequency is 2.12 eV along a, 1.03 along b and 0.83 along c, with a root mean square of 1.44. On their own k-mesh, these sums have 0.33 states per eV and atom at the Fermi level.", "The resistivity times λ is 22.6 × 10⁻¹⁶ Ω m² along a, 74.7 along b and 107 along c, with a harmonic mean of 44.7.", "The remaining notes are on the crystal's structure and ground state.", "The magnetic order is undecided, since the lowest states are too close to rank with confidence."]}, "run_times": {"this_property": ["r²SCAN single point with band energies, 10 runs (22 atoms, 330 k-points, spin-polarised): from 46 s (bands at 60 k-points) to 3.4 min (bands at 320 k-points) on 16 vCPUs (AMD EPYC), summing to 24 min.", "BoltzTraP2, band interpolation and Boltzmann transport, 4 runs (22 atoms, 18 bands): from 4 s (370 irreducible k-points) to 7 s (924 irreducible k-points) on 4 vCPUs, summing to 21 s.", "Together these used 6.4 vCPU-hours."]}}